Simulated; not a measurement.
{"series": "A molecule breaks one of a surface atom's bonds (the etchant: HF; the surface: amorphous SiO₂ with 4.1 OH per nm²; the site: 1; the bond: to *O (a back bond); the atom's end groups: F₃; the atom's bonds to the solid: 1; the earlier steps: 2 × HF)", "what_changes": "the proton's relay", "about": "These values are gathered from the members' own records, and the series may have further members that aren't given here. A pair of members is compared in the methods that have both. The methods disagree on it if two put it in opposite orders, each by more than any stated margin, and it's otherwise too close to tell if one is within that margin. Signs are counted likewise. A percentage is null where the mean size is within the margin. Agreement between methods doesn't show that they're right.", "quantities": [{"quantity": "the barrier from the lowest earlier minimum on the surface to the saddle, in eV", "methods_and_checks": ["Plane-wave PAW DFT on slabs in the DFT code, with no zero-point terms. A learned potential proposed the structures, r²SCAN+rVV10 converged them, and any other method is a single point on those. Where 17 saddles from the same search were set against experiments, mostly for small molecules on silicon and metals, r²SCAN+rVV10's energy from the gas was off by 0.38 eV on average (70% of their mean size), and too low in 16. Against seven measured activation energies of eliminations from silanes, halodisilanes and germanes in the gas, r²SCAN+rVV10 with zero-point terms was off by 0.18 eV on average (8%), and missed our mark on the changes between like reactions (0.28 eV off, or about 100% of their mean size). On those molecules ωB97M-V (7%) and CCSD(T) (5%) met our marks. The highest step of one atom's removal didn't predict the measured activation energies of eight whole etches of Si and SiO₂, and missed our mark. Three of those, all by halogens or their atoms, had a stage for which no path to a stable product was found, and the other five were off by 0.8 eV on average (about 80%). RPBE has no dispersion term, so can put a state that dispersion binds, as it does a large adsorbed molecule, far too high. The methods' agreement is therefore also counted without it. A value “on a cluster” is a hybrid's on the slab, corrected to the named method on a cluster that is cut from it, and so isn't independent of that hybrid's."], "members": [{"member": "HF", "note": "Its own record lists a doubt. A proton is held on the way by the surface's own O, so the surface helps this path as a base or a relay would. ", "r²SCAN+rVV10": 0.67, "CCSD(T) on a cluster": 0.85, "HSE06-D3(BJ)": 0.71, "rev-vdW-DF2": 0.62, "RPBE": 0.76, "ωB97M-V": 0.72}, {"member": "H₂O", "note": "Its own record lists a doubt.", "r²SCAN+rVV10": 0.55, "CCSD(T) on a cluster": 0.76, "HSE06-D3(BJ)": 0.7, "rev-vdW-DF2": 0.62, "RPBE": 1.0, "ωB97M-V": 0.63}, {"member": "NH₃", "note": "Its own record lists a doubt.", "r²SCAN+rVV10": 0.61, "CCSD(T) on a cluster": 0.58, "HSE06-D3(BJ)": 0.54, "rev-vdW-DF2": 0.5, "RPBE": 0.41, "ωB97M-V": 0.65}, {"member": "a group of the surface", "note": "Its own record lists a doubt.", "r²SCAN+rVV10": 0.57, "CCSD(T) on a cluster": 0.84, "HSE06-D3(BJ)": 0.67, "rev-vdW-DF2": 0.64, "RPBE": 0.84, "ωB97M-V": 0.74}, {"member": "none", "note": "Its own record lists a doubt.", "r²SCAN+rVV10": 1.17, "CCSD(T) on a cluster": 1.38, "HSE06-D3(BJ)": 1.26, "rev-vdW-DF2": 1.16, "RPBE": 1.2, "ωB97M-V": 1.26}], "agreement": {"margin": 0.03, "all methods but CCSD(T) on a cluster and RPBE": {"on_each_member's_sign": {"agree": 5, "disagree": 0}, "on_each_pair's_order": {"agree": 5, "disagree": 2, "too_close_to_tell": 3}}, "all methods": {"on_each_member's_sign": {"agree": 5, "disagree": 0}, "on_each_pair's_order": {"agree": 5, "disagree": 5}}, "HSE06-D3(BJ) against r²SCAN+rVV10": {"on_each_member's_sign": {"agree": 5, "disagree": 0}, "on_each_pair's_order": {"agree": 6, "disagree": 2, "too_close_to_tell": 2}, "mean_difference": 0.062, "mean_absolute_difference_as_percent_of_the_mean_size": 12.6, "mean_absolute_difference_in_changes_between_members_as_percent_of_their_mean_size": 37.3}, "rev-vdW-DF2 against r²SCAN+rVV10": {"on_each_member's_sign": {"agree": 5, "disagree": 0}, "on_each_pair's_order": {"agree": 5, "disagree": 2, "too_close_to_tell": 3}, "mean_difference": -0.006, "mean_absolute_difference_as_percent_of_the_mean_size": 8.7, "mean_absolute_difference_in_changes_between_members_as_percent_of_their_mean_size": 35.8}, "ωB97M-V against r²SCAN+rVV10": {"on_each_member's_sign": {"agree": 5, "disagree": 0}, "on_each_pair's_order": {"agree": 6, "disagree": 1, "too_close_to_tell": 3}, "mean_difference": 0.086, "mean_absolute_difference_as_percent_of_the_mean_size": 12.0, "mean_absolute_difference_in_changes_between_members_as_percent_of_their_mean_size": 22.4}, "CCSD(T) on a cluster against r²SCAN+rVV10": {"on_each_member's_sign": {"agree": 5, "disagree": 0}, "on_each_pair's_order": {"agree": 6, "disagree": 2, "too_close_to_tell": 2}, "mean_difference": 0.168, "mean_absolute_difference_as_percent_of_the_mean_size": 25.2, "mean_absolute_difference_in_changes_between_members_as_percent_of_their_mean_size": 47.0}, "RPBE against r²SCAN+rVV10": {"on_each_member's_sign": {"agree": 5, "disagree": 0}, "on_each_pair's_order": {"agree": 5, "disagree": 4, "too_close_to_tell": 1}, "mean_difference": 0.128, "mean_absolute_difference_as_percent_of_the_mean_size": 29.1, "mean_absolute_difference_in_changes_between_members_as_percent_of_their_mean_size": 114.9}}}, {"quantity": "the largest rise on the whole way from the reactants to the products, any desorption included, in eV", "methods_and_checks": ["Plane-wave PAW DFT on slabs in the DFT code, with no zero-point terms. A learned potential proposed the structures, r²SCAN+rVV10 converged them, and any other method is a single point on those. Where 17 saddles from the same search were set against experiments, mostly for small molecules on silicon and metals, r²SCAN+rVV10's energy from the gas was off by 0.38 eV on average (70% of their mean size), and too low in 16. Against seven measured activation energies of eliminations from silanes, halodisilanes and germanes in the gas, r²SCAN+rVV10 with zero-point terms was off by 0.18 eV on average (8%), and missed our mark on the changes between like reactions (0.28 eV off, or about 100% of their mean size). On those molecules ωB97M-V (7%) and CCSD(T) (5%) met our marks. The highest step of one atom's removal didn't predict the measured activation energies of eight whole etches of Si and SiO₂, and missed our mark. Three of those, all by halogens or their atoms, had a stage for which no path to a stable product was found, and the other five were off by 0.8 eV on average (about 80%). RPBE has no dispersion term, so can put a state that dispersion binds, as it does a large adsorbed molecule, far too high. The methods' agreement is therefore also counted without it. A value “on a cluster” is a hybrid's on the slab, corrected to the named method on a cluster that is cut from it, and so isn't independent of that hybrid's."], "members": [{"member": "HF", "note": "Its own record lists a doubt. It includes the relay's own desorption. In r²SCAN+rVV10 its surface after the step lies 0.20 eV above the lowest product found, so a better way to the gas may need up to that much less. A proton is held on the way by the surface's own O, so the surface helps this path as a base or a relay would. ", "r²SCAN+rVV10": 1.08, "CCSD(T) on a cluster": 0.91, "HSE06-D3(BJ)": 0.95, "rev-vdW-DF2": 0.85, "RPBE": 0.76, "ωB97M-V": 0.98}, {"member": "H₂O", "note": "Its own record lists a doubt. It includes the relay's own desorption.", "r²SCAN+rVV10": 1.03, "CCSD(T) on a cluster": 0.91, "HSE06-D3(BJ)": 0.93, "rev-vdW-DF2": 0.82, "RPBE": 1.0, "ωB97M-V": 0.95}, {"member": "NH₃", "note": "Its own record lists a doubt. It includes the relay's own desorption.", "r²SCAN+rVV10": 1.49, "CCSD(T) on a cluster": 1.19, "HSE06-D3(BJ)": 1.31, "rev-vdW-DF2": 1.24, "RPBE": 0.41, "ωB97M-V": 1.33}, {"member": "a group of the surface", "note": "Its own record lists a doubt. In r²SCAN+rVV10 its surface after the step lies 0.17 eV above the lowest product found, so a better way to the gas may need up to that much less.", "r²SCAN+rVV10": 0.61, "CCSD(T) on a cluster": 0.84, "HSE06-D3(BJ)": 0.67, "rev-vdW-DF2": 0.64, "RPBE": 0.84, "ωB97M-V": 0.74}, {"member": "none", "note": "Its own record lists a doubt.", "r²SCAN+rVV10": 1.17, "CCSD(T) on a cluster": 1.38, "HSE06-D3(BJ)": 1.26, "rev-vdW-DF2": 1.16, "RPBE": 1.2, "ωB97M-V": 1.26}], "agreement": {"margin": 0.03, "all methods but CCSD(T) on a cluster and RPBE": {"on_each_member's_sign": {"agree": 5, "disagree": 0}, "on_each_pair's_order": {"agree": 9, "disagree": 0, "too_close_to_tell": 1}}, "all methods": {"on_each_member's_sign": {"agree": 5, "disagree": 0}, "on_each_pair's_order": {"agree": 4, "disagree": 6}}, "HSE06-D3(BJ) against r²SCAN+rVV10": {"on_each_member's_sign": {"agree": 5, "disagree": 0}, "on_each_pair's_order": {"agree": 9, "disagree": 0, "too_close_to_tell": 1}, "mean_difference": -0.052, "mean_absolute_difference_as_percent_of_the_mean_size": 10.4, "mean_absolute_difference_in_changes_between_members_as_percent_of_their_mean_size": 38.4}, "rev-vdW-DF2 against r²SCAN+rVV10": {"on_each_member's_sign": {"agree": 5, "disagree": 0}, "on_each_pair's_order": {"agree": 9, "disagree": 0, "too_close_to_tell": 1}, "mean_difference": -0.134, "mean_absolute_difference_as_percent_of_the_mean_size": 13.6, "mean_absolute_difference_in_changes_between_members_as_percent_of_their_mean_size": 41.1}, "ωB97M-V against r²SCAN+rVV10": {"on_each_member's_sign": {"agree": 5, "disagree": 0}, "on_each_pair's_order": {"agree": 9, "disagree": 0, "too_close_to_tell": 1}, "mean_difference": -0.024, "mean_absolute_difference_as_percent_of_the_mean_size": 10.4, "mean_absolute_difference_in_changes_between_members_as_percent_of_their_mean_size": 40.5}, "CCSD(T) on a cluster against r²SCAN+rVV10": {"on_each_member's_sign": {"agree": 5, "disagree": 0}, "on_each_pair's_order": {"agree": 8, "disagree": 1, "too_close_to_tell": 1}, "mean_difference": -0.03, "mean_absolute_difference_as_percent_of_the_mean_size": 19.1, "mean_absolute_difference_in_changes_between_members_as_percent_of_their_mean_size": 75.8}, "RPBE against r²SCAN+rVV10": {"on_each_member's_sign": {"agree": 5, "disagree": 0}, "on_each_pair's_order": {"agree": 4, "disagree": 6}, "mean_difference": -0.234, "mean_absolute_difference_as_percent_of_the_mean_size": 31.4, "mean_absolute_difference_in_changes_between_members_as_percent_of_their_mean_size": 156.3}}}, {"quantity": "the saddle's energy from the gas, in eV", "methods_and_checks": ["Plane-wave PAW DFT on slabs in the DFT code, with no zero-point terms. A learned potential proposed the structures, r²SCAN+rVV10 converged them, and any other method is a single point on those. Where 17 saddles from the same search were set against experiments, mostly for small molecules on silicon and metals, r²SCAN+rVV10's energy from the gas was off by 0.38 eV on average (70% of their mean size), and too low in 16. Against seven measured activation energies of eliminations from silanes, halodisilanes and germanes in the gas, r²SCAN+rVV10 with zero-point terms was off by 0.18 eV on average (8%), and missed our mark on the changes between like reactions (0.28 eV off, or about 100% of their mean size). On those molecules ωB97M-V (7%) and CCSD(T) (5%) met our marks. The highest step of one atom's removal didn't predict the measured activation energies of eight whole etches of Si and SiO₂, and missed our mark. Three of those, all by halogens or their atoms, had a stage for which no path to a stable product was found, and the other five were off by 0.8 eV on average (about 80%). RPBE has no dispersion term, so can put a state that dispersion binds, as it does a large adsorbed molecule, far too high. The methods' agreement is therefore also counted without it. A value “on a cluster” is a hybrid's on the slab, corrected to the named method on a cluster that is cut from it, and so isn't independent of that hybrid's."], "members": [{"member": "HF", "note": "Its own record lists a doubt. A proton is held on the way by the surface's own O, so the surface helps this path as a base or a relay would. ", "r²SCAN+rVV10": -0.42, "CCSD(T) on a cluster": -0.02, "HSE06-D3(BJ)": -0.2, "rev-vdW-DF2": -0.29, "RPBE": 0.42, "ωB97M-V": -0.21}, {"member": "H₂O", "note": "Its own record lists a doubt.", "r²SCAN+rVV10": -0.68, "CCSD(T) on a cluster": -0.31, "HSE06-D3(BJ)": -0.39, "rev-vdW-DF2": -0.47, "RPBE": 0.56, "ωB97M-V": -0.48}, {"member": "NH₃", "note": "Its own record lists a doubt.", "r²SCAN+rVV10": -1.09, "CCSD(T) on a cluster": -0.77, "HSE06-D3(BJ)": -0.93, "rev-vdW-DF2": -1.0, "RPBE": -0.23, "ωB97M-V": -0.84}, {"member": "a group of the surface", "note": "Its own record lists a doubt.", "r²SCAN+rVV10": -0.08, "CCSD(T) on a cluster": 0.28, "HSE06-D3(BJ)": 0.09, "rev-vdW-DF2": 0.06, "RPBE": 0.6, "ωB97M-V": 0.16}, {"member": "none", "note": "Its own record lists a doubt.", "r²SCAN+rVV10": 0.52, "CCSD(T) on a cluster": 0.81, "HSE06-D3(BJ)": 0.68, "rev-vdW-DF2": 0.58, "RPBE": 0.96, "ωB97M-V": 0.68}], "agreement": {"margin": 0.03, "all methods but CCSD(T) on a cluster and RPBE": {"on_each_member's_sign": {"agree": 4, "disagree": 1}, "on_each_pair's_order": {"agree": 10, "disagree": 0}}, "all methods": {"on_each_member's_sign": {"agree": 2, "disagree": 3}, "on_each_pair's_order": {"agree": 9, "disagree": 1}}, "HSE06-D3(BJ) against r²SCAN+rVV10": {"on_each_member's_sign": {"agree": 4, "disagree": 1}, "on_each_pair's_order": {"agree": 10, "disagree": 0}, "mean_difference": 0.2, "mean_absolute_difference_as_percent_of_the_mean_size": 35.8, "mean_absolute_difference_in_changes_between_members_as_percent_of_their_mean_size": 8.4}, "rev-vdW-DF2 against r²SCAN+rVV10": {"on_each_member's_sign": {"agree": 4, "disagree": 1}, "on_each_pair's_order": {"agree": 10, "disagree": 0}, "mean_difference": 0.126, "mean_absolute_difference_as_percent_of_the_mean_size": 22.6, "mean_absolute_difference_in_changes_between_members_as_percent_of_their_mean_size": 9.2}, "ωB97M-V against r²SCAN+rVV10": {"on_each_member's_sign": {"agree": 4, "disagree": 1}, "on_each_pair's_order": {"agree": 10, "disagree": 0}, "mean_difference": 0.212, "mean_absolute_difference_as_percent_of_the_mean_size": 38.0, "mean_absolute_difference_in_changes_between_members_as_percent_of_their_mean_size": 5.8}, "CCSD(T) on a cluster against r²SCAN+rVV10": {"on_each_member's_sign": {"agree": 3, "disagree": 1, "too_close_to_tell": 1}, "on_each_pair's_order": {"agree": 10, "disagree": 0}, "mean_difference": 0.348, "mean_absolute_difference_as_percent_of_the_mean_size": 62.4, "mean_absolute_difference_in_changes_between_members_as_percent_of_their_mean_size": 7.1}, "RPBE against r²SCAN+rVV10": {"on_each_member's_sign": {"agree": 2, "disagree": 3}, "on_each_pair's_order": {"agree": 9, "disagree": 1}, "mean_difference": 0.812, "mean_absolute_difference_as_percent_of_the_mean_size": 145.5, "mean_absolute_difference_in_changes_between_members_as_percent_of_their_mean_size": 46.6}}}, {"quantity": "the adsorption energy, in eV", "methods_and_checks": ["Plane-wave PAW DFT on slabs in the DFT code, with no zero-point terms. A learned potential proposed the structures, r²SCAN+rVV10 converged them, and any other method is a single point on those. Where 17 saddles from the same search were set against experiments, mostly for small molecules on silicon and metals, r²SCAN+rVV10's energy from the gas was off by 0.38 eV on average (70% of their mean size), and too low in 16. Against seven measured activation energies of eliminations from silanes, halodisilanes and germanes in the gas, r²SCAN+rVV10 with zero-point terms was off by 0.18 eV on average (8%), and missed our mark on the changes between like reactions (0.28 eV off, or about 100% of their mean size). On those molecules ωB97M-V (7%) and CCSD(T) (5%) met our marks. The highest step of one atom's removal didn't predict the measured activation energies of eight whole etches of Si and SiO₂, and missed our mark. Three of those, all by halogens or their atoms, had a stage for which no path to a stable product was found, and the other five were off by 0.8 eV on average (about 80%). RPBE has no dispersion term, so can put a state that dispersion binds, as it does a large adsorbed molecule, far too high. The methods' agreement is therefore also counted without it. A value “on a cluster” is a hybrid's on the slab, corrected to the named method on a cluster that is cut from it, and so isn't independent of that hybrid's."], "members": [{"member": "HF", "note": "Its own record lists a doubt.", "r²SCAN+rVV10": -1.08, "CCSD(T) on a cluster": -0.87, "HSE06-D3(BJ)": -0.91, "rev-vdW-DF2": -0.91, "RPBE": -0.34, "ωB97M-V": -0.93}, {"member": "H₂O", "note": "Its own record lists a doubt.", "r²SCAN+rVV10": -1.24, "CCSD(T) on a cluster": -1.07, "HSE06-D3(BJ)": -1.09, "rev-vdW-DF2": -1.08, "RPBE": -0.44, "ωB97M-V": -1.11}, {"member": "NH₃", "note": "Its own record lists a doubt.", "r²SCAN+rVV10": -1.4, "CCSD(T) on a cluster": -1.16, "HSE06-D3(BJ)": -1.28, "rev-vdW-DF2": -1.29, "RPBE": -0.65, "ωB97M-V": -1.23}, {"member": "a group of the surface", "note": "Its own record lists a doubt.", "r²SCAN+rVV10": -0.65, "CCSD(T) on a cluster": -0.56, "HSE06-D3(BJ)": -0.58, "rev-vdW-DF2": -0.58, "RPBE": -0.23, "ωB97M-V": -0.58}, {"member": "none", "note": "Its own record lists a doubt.", "r²SCAN+rVV10": -0.65, "CCSD(T) on a cluster": -0.56, "HSE06-D3(BJ)": -0.58, "rev-vdW-DF2": -0.58, "RPBE": -0.23, "ωB97M-V": -0.58}], "agreement": {"margin": 0.03, "all methods but CCSD(T) on a cluster and RPBE": {"on_each_member's_sign": {"agree": 5, "disagree": 0}, "on_each_pair's_order": {"agree": 9, "disagree": 0, "too_close_to_tell": 1}}, "all methods": {"on_each_member's_sign": {"agree": 5, "disagree": 0}, "on_each_pair's_order": {"agree": 9, "disagree": 0, "too_close_to_tell": 1}}, "HSE06-D3(BJ) against r²SCAN+rVV10": {"on_each_member's_sign": {"agree": 5, "disagree": 0}, "on_each_pair's_order": {"agree": 9, "disagree": 0, "too_close_to_tell": 1}, "mean_difference": 0.116, "mean_absolute_difference_as_percent_of_the_mean_size": 11.6, "mean_absolute_difference_in_changes_between_members_as_percent_of_their_mean_size": 13.4}, "rev-vdW-DF2 against r²SCAN+rVV10": {"on_each_member's_sign": {"agree": 5, "disagree": 0}, "on_each_pair's_order": {"agree": 9, "disagree": 0, "too_close_to_tell": 1}, "mean_difference": 0.116, "mean_absolute_difference_as_percent_of_the_mean_size": 11.6, "mean_absolute_difference_in_changes_between_members_as_percent_of_their_mean_size": 13.9}, "ωB97M-V against r²SCAN+rVV10": {"on_each_member's_sign": {"agree": 5, "disagree": 0}, "on_each_pair's_order": {"agree": 9, "disagree": 0, "too_close_to_tell": 1}, "mean_difference": 0.118, "mean_absolute_difference_as_percent_of_the_mean_size": 11.8, "mean_absolute_difference_in_changes_between_members_as_percent_of_their_mean_size": 13.4}, "CCSD(T) on a cluster against r²SCAN+rVV10": {"on_each_member's_sign": {"agree": 5, "disagree": 0}, "on_each_pair's_order": {"agree": 9, "disagree": 0, "too_close_to_tell": 1}, "mean_difference": 0.16, "mean_absolute_difference_as_percent_of_the_mean_size": 15.9, "mean_absolute_difference_in_changes_between_members_as_percent_of_their_mean_size": 20.1}, "RPBE against r²SCAN+rVV10": {"on_each_member's_sign": {"agree": 5, "disagree": 0}, "on_each_pair's_order": {"agree": 9, "disagree": 0, "too_close_to_tell": 1}, "mean_difference": 0.626, "mean_absolute_difference_as_percent_of_the_mean_size": 62.4, "mean_absolute_difference_in_changes_between_members_as_percent_of_their_mean_size": 52.2}}}, {"quantity": "the reaction energy, in eV", "methods_and_checks": ["Plane-wave PAW DFT on slabs in the DFT code, with no zero-point terms. A learned potential proposed the structures, r²SCAN+rVV10 converged them, and any other method is a single point on those. Where 17 saddles from the same search were set against experiments, mostly for small molecules on silicon and metals, r²SCAN+rVV10's energy from the gas was off by 0.38 eV on average (70% of their mean size), and too low in 16. Against seven measured activation energies of eliminations from silanes, halodisilanes and germanes in the gas, r²SCAN+rVV10 with zero-point terms was off by 0.18 eV on average (8%), and missed our mark on the changes between like reactions (0.28 eV off, or about 100% of their mean size). On those molecules ωB97M-V (7%) and CCSD(T) (5%) met our marks. The highest step of one atom's removal didn't predict the measured activation energies of eight whole etches of Si and SiO₂, and missed our mark. Three of those, all by halogens or their atoms, had a stage for which no path to a stable product was found, and the other five were off by 0.8 eV on average (about 80%). RPBE has no dispersion term, so can put a state that dispersion binds, as it does a large adsorbed molecule, far too high. The methods' agreement is therefore also counted without it. A value “on a cluster” is a hybrid's on the slab, corrected to the named method on a cluster that is cut from it, and so isn't independent of that hybrid's. A relay comes back unchanged, so it can't change this energy. Any differences here only show which forms of the surface and the product each case's search found."], "members": [{"member": "HF", "note": "Its own record lists a doubt. It's to the lowest product found. The path's own is -0.01 eV in r²SCAN+rVV10.", "r²SCAN+rVV10": -0.21, "CCSD(T) on a cluster": -0.16, "HSE06-D3(BJ)": -0.16, "rev-vdW-DF2": -0.26, "RPBE": -0.47, "ωB97M-V": -0.16}, {"member": "H₂O", "note": "Its own record lists a doubt.", "r²SCAN+rVV10": -0.21, "CCSD(T) on a cluster": -0.16, "HSE06-D3(BJ)": -0.16, "rev-vdW-DF2": -0.26, "RPBE": -0.48, "ωB97M-V": -0.17}, {"member": "NH₃", "note": "Its own record lists a doubt.", "r²SCAN+rVV10": -0.21, "CCSD(T) on a cluster": -0.16, "HSE06-D3(BJ)": -0.16, "rev-vdW-DF2": -0.26, "RPBE": -0.48, "ωB97M-V": -0.16}, {"member": "a group of the surface", "note": "Its own record lists a doubt. It's to the lowest product found. The path's own is -0.04 eV in r²SCAN+rVV10.", "r²SCAN+rVV10": -0.21, "CCSD(T) on a cluster": -0.17, "HSE06-D3(BJ)": -0.16, "rev-vdW-DF2": -0.26, "RPBE": -0.48, "ωB97M-V": -0.17}, {"member": "none", "note": "Its own record lists a doubt. It's to the lowest product found. The path's own is -0.01 eV in r²SCAN+rVV10.", "r²SCAN+rVV10": -0.21, "CCSD(T) on a cluster": -0.16, "HSE06-D3(BJ)": -0.16, "rev-vdW-DF2": -0.26, "RPBE": -0.47, "ωB97M-V": -0.16}], "agreement": {"margin": 0.03, "all methods but CCSD(T) on a cluster and RPBE": {"on_each_member's_sign": {"agree": 5, "disagree": 0}, "on_each_pair's_order": {"agree": 0, "disagree": 0, "too_close_to_tell": 10}}, "all methods": {"on_each_member's_sign": {"agree": 5, "disagree": 0}, "on_each_pair's_order": {"agree": 0, "disagree": 0, "too_close_to_tell": 10}}, "HSE06-D3(BJ) against r²SCAN+rVV10": {"on_each_member's_sign": {"agree": 5, "disagree": 0}, "on_each_pair's_order": {"agree": 0, "disagree": 0, "too_close_to_tell": 10}, "mean_difference": 0.05, "mean_absolute_difference_as_percent_of_the_mean_size": 23.8, "mean_absolute_difference_in_changes_between_members_as_percent_of_their_mean_size": null}, "rev-vdW-DF2 against r²SCAN+rVV10": {"on_each_member's_sign": {"agree": 5, "disagree": 0}, "on_each_pair's_order": {"agree": 0, "disagree": 0, "too_close_to_tell": 10}, "mean_difference": -0.05, "mean_absolute_difference_as_percent_of_the_mean_size": 23.8, "mean_absolute_difference_in_changes_between_members_as_percent_of_their_mean_size": null}, "ωB97M-V against r²SCAN+rVV10": {"on_each_member's_sign": {"agree": 5, "disagree": 0}, "on_each_pair's_order": {"agree": 0, "disagree": 0, "too_close_to_tell": 10}, "mean_difference": 0.046, "mean_absolute_difference_as_percent_of_the_mean_size": 21.9, "mean_absolute_difference_in_changes_between_members_as_percent_of_their_mean_size": null}, "CCSD(T) on a cluster against r²SCAN+rVV10": {"on_each_member's_sign": {"agree": 5, "disagree": 0}, "on_each_pair's_order": {"agree": 0, "disagree": 0, "too_close_to_tell": 10}, "mean_difference": 0.048, "mean_absolute_difference_as_percent_of_the_mean_size": 22.9, "mean_absolute_difference_in_changes_between_members_as_percent_of_their_mean_size": null}, "RPBE against r²SCAN+rVV10": {"on_each_member's_sign": {"agree": 5, "disagree": 0}, "on_each_pair's_order": {"agree": 0, "disagree": 0, "too_close_to_tell": 10}, "mean_difference": -0.266, "mean_absolute_difference_as_percent_of_the_mean_size": 126.7, "mean_absolute_difference_in_changes_between_members_as_percent_of_their_mean_size": null}}}]}